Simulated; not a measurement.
{"formula": "La3Ta2N6", "space_group": "I4/mmm", "property": "electron–phonon coupling and superconductivity", "method": {"name": "Harmonic phonons and their coupling to the electrons by linear response in PBEsol, with spin–orbit coupling, and then the isotropic Eliashberg equations, with an assumed μ* of 0.13, the conventional value (arXiv:cond-mat/9604124), which we take at the phonons' root mean square energy", "program": "dft", "known_error": "In our tests on 11 heavy superconductors it gave 0.4 to 3.4 times the measured transition temperatures, and typically 0.8 times."}, "notes": ["The mesh of phonons stands for a supercell 12 Å wide. The electrons' smearing of 0.4 eV, with which the phonons were calculated, can hide a weak charge-density wave. For the sums over the Fermi surface, the phonons and their coupling were interpolated onto a much denser mesh.", "Our own script gets the gap at 0 K, which is Δ and not 2Δ, from the isotropic transition by Mitrović's fit, the coherence length from that gap, and the penetration depth from λ and the plasma energy, as means over directions for a crystal without defects.", "It's in PBEsol since we don't run r²SCAN's linear response with spin–orbit coupling."], "caution": "Some of these results are doubtful; see the notes after them.", "structure": {"cell": {"a": 4.07, "c": 20.177}, "sites": [["La", "2a", 0, 0, 0], ["La", "4e", 0, 0, 0.1805], ["Ta", "4e", 0, 0, 0.3988], ["N", "4e", 0, 0, 0.3024], ["N", "8g", 0, 0.5, 0.0861]], "relaxed_in": "r²SCAN", "starting_structure": "a measured one from the Crystallography Open Database"}, "values": {"electron_phonon_coupling_lambda": 0.78, "lambda_by_the_element_that_moves": {"La": 0.32, "Ta": 0.17, "N": 0.29}, "three_lowest_branches_share_of_lambda_percent": 23, "most_strongly_coupled_share_of_the_zone_that_gives_half_of_lambda_percent": 24, "superconducting_temperature_K": 6.9, "superconducting_temperature_at_other_mu_star_K": {"0.10": 8.9, "0.16": 5.1}, "superconducting_temperature_anisotropic_K": 7.2, "superconducting_temperature_by_mcmillans_formula_K": 7.7, "superconducting_temperature_by_allen_and_dynes_formula_K": 8.1, "superconducting_gap_meV": 1.1, "gap_spread_percent": 31, "london_penetration_depth_nm": 98, "coherence_length_nm": 43, "sommerfeld_coefficient_with_phonon_enhancement_mJ_per_K2_per_mol_of_formula_units": 12, "states_of_both_spins_at_fermi_level_per_eV_per_atom": 0.26, "plasma_energy_eV": 2.7, "root_mean_square_fermi_speed_1e6_m_per_s": 0.39, "coupling_weighted_logarithmic_mean_phonon_energy_meV": 19, "coupling_weighted_root_mean_square_phonon_energy_meV": 29, "lambda_times_mean_square_phonon_energy_meV2": 680, "phonon_energy_below_which_half_of_lambda_lies_meV": 16, "highest_phonon_energy_meV": 110}, "ground_state": {"method": "r²SCAN", "program": "dft", "energy_above_hull_meV_per_atom": 0, "magnetic_order": "none"}, "notes_on_the_results": {"notes": ["Those differ slightly, which adds to the error of any difference between the runs, and can by itself fail a check.", "The values aren't for the structure given, but for the one to which it relaxes again in PBEsol without spin–orbit coupling, where its volume is 2.2% smaller.", "The density of states is averaged over much less than 0.1 eV, and a mean over that range differs from it.", "The anisotropic transition temperature is from equations that let the gap vary over the Fermi surface, and follow the density of states away from the Fermi level. At a quarter of that temperature, the middle 90% of the states at the Fermi level have gaps of 0.97 to 1.32 meV, a spread of 31% of their mean.", "With an eighth of the points on the mesh for the Fermi surface, λ comes out 6% lower, and the transition 0.9 K lower. The density of states on the mesh for the Fermi surface is 4% above the converged one, so λ is probably about as much too high. The figure that is given for the states at the Fermi level is the converged one, and not the mesh's. There were 2 runs, in which the phonons' mesh, the k-points and the Fermi surface's mesh stood for supercells of the following widths. At 12, 36 and 97 Å, the Fermi surface wasn't well resolved, and λ was 0.76. The run at 12, 36 and 146 Å gave this result. The phonons' own mesh wasn't refined. The phonons were calculated directly at none of the wavevectors that would double the primitive cell, so an instability there could be missed."]}, "run_times": {"this_property": ["PBEsol single point, 2 runs (11 atoms): 4 s (64 k-points) and 9 s (576 k-points) on 4 vCPUs (AMD EPYC 9R45).", "PBEsol relaxation, 2 runs (11 atoms): 16 s (243 k-points, 7 steps) and 16 s (576 k-points, 5 steps) on 4 vCPUs (Intel Xeon 6975P-C).", "PBEsol+SOC DFPT electron–phonon coupling with its ground state, Boltzmann resistivity and Eliashberg equations (11 atoms, 243 k-points, 9-point q-mesh, 4,608-point fine k- and q-mesh): 3.7 h on 60 vCPUs (Intel Xeon).", "PBEsol+SOC DFPT electron–phonon coupling with its ground state, Boltzmann resistivity and Eliashberg equations (11 atoms, 243 k-points, 9-point q-mesh, 15,552-point fine k- and q-mesh): 4.5 h on 60 vCPUs (AMD EPYC).", "Together these used 492 vCPU-hours."]}}